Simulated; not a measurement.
{"formula": "AmS2", "space_group": "P2_1/c", "property": "band gap", "method": {"name": "HSE06, without phonons or spin–orbit coupling", "program": "our DFT code", "known_error": "We have no test on such magnets, and in our tests on four magnetic dioxides of actinides HSE06 missed the measured gap by 0.3 eV on average."}, "notes": ["The least direct gap is taken within one spin.", "With americium this gap may depend on the code: in our one test, of its diiodide, VASP's was 0.4 eV narrower than our DFT code's.", "HSE06's band edges were sought on its k-mesh, at points where the ground state's bands lie at or near their edges, and where its own levels pointed to a narrower gap. So a place that symmetry doesn't fix is usually taken from those bands, and is only rough.", "HSE06 with spin–orbit coupling isn't set up here for magnets.", "Spin–orbit coupling, which is left out, splits a partly filled f shell, and may change this gap markedly.", "Coordinates of k are in the reciprocal axes of the conventional cell.", "The remaining notes are on the crystal's structure and ground state.", "Nearly all the compounds of Am from which the hull is built are copies of like elements' compounds, so a missing competing phase is likelier than usual.", "A partly filled 5f shell has several states in r²SCAN, and a calculation can end in one that is up to 0.1 eV per atom above the lowest, with another gap and another ranking of the magnetic orders. In our tests against measurement, r²SCAN bound trivalent americium too weakly, by about 0.8 eV for each Am atom, and tetravalent by 0.4. So it can make americium divalent where it really isn't.", "The ground state's moments on americium are the spins alone, without the orbital moments that spin–orbit coupling brings. In trivalent americium, the usual kind, the orbital moment cancels the spin, so americium may really have no moment.", "r²SCAN puts the filled 5f levels of americium too high and the empty ones too low, which can close a gap, and then makes its magnetic order unreliable.", "r²SCAN can give a metal moments that are too large, or that the real one lacks, and can choose the wrong order."], "values": {"band_gap_eV": 0.39, "gap_type": "indirect", "valence_top_at": "zone-boundary point k = (0, 0.5, 0.5)", "conduction_bottom_at": "Γ", "least_direct_gap_eV": 0.68, "least_direct_gap_at": "near k = (0.26, 0.43, −0.42)", "band_gap_with_spin_orbit_eV": null}, "structure": {"cell": {"a": 8.027, "b": 3.998, "c": 7.966, "beta": 90.23}, "sites": [["Am", "4e", 0.2171, 0.2208, 0.3658], ["S", "4e", 0.1372, 0.7342, 0.123], ["S", "4e", 0.4973, 0.6577, 0.394]], "relaxed_in": "r²SCAN", "starting_structure": "a guess, made by putting other elements into another crystal's structure, with its cell estimated from like compounds, by learned potentials and a fit to DFT's volumes"}, "ground_state": {"method": "r²SCAN", "program": "our DFT code", "energy_above_hull_meV_per_atom": 2, "band_gap_eV": 0.0, "band_gap_with_spin_orbit_eV": 0.0, "magnetic_order": "ferromagnetic"}, "notes_on_the_results": {"notes": ["Both edges belong to the majority spin."]}, "run_times": {"this_property": ["Our DFT code, HSE06 single point with band energies, 6 runs (12 atoms, 72 k-points, spin-polarised): from 9.4 min to 41 min (both of those: bands at 13 k-points) on 16 vCPUs, summing to 3.2 h.", "Our DFT code, PBEsol+U single point, 2 runs (12 atoms, 12 k-points, spin-polarised): 16 to 89 s each on 4 vCPUs.", "Our DFT code, PBEsol+U search for the lowest filling of the orbitals (12 atoms, 12 k-points, spin-polarised, light settings): 2.6 min on 4 vCPUs (Intel Xeon).", "Together these used 51 vCPU-hours."]}}